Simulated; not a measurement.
{"formula": "Hf4Ni2Al5", "space_group": "P2/m", "property": "optical response and colour of a metal", "method": {"name": "r²SCAN", "program": "dft", "known_error": "In our tests on 21 metals, its reflectance near 633 nm missed the measured one by 4 percentage points in the median, but by 19 to 28 in copper, TiN and AuAl₂, and in an earlier test by 38 in VN."}, "notes": ["The spectrum is that of independent particles, without local fields or spin–orbit coupling. The free electrons' damping isn't calculated, but taken as 0.1 eV. The transitions between bands are smeared by 0.1 eV, and their lifetimes, which would smooth peaks and dips, are left out.", "A reflectance is a flat surface's at normal incidence, and the colour is that of its mirror reflection in daylight. They and ε are means over polarisations. The film is free-standing and has that mean ε, and the sunlight is AM1.5G. The sphere is far smaller than the wavelength, and a value for a range is a mean over photon energy.", "The lowest plasmon is taken as the first energy at which ε₁ rises through zero with an ε₂ under 2, or under 5 if that zero is sharp. The strongest peak of energy loss can lie far higher. Over 8 eV ε₁ often grazes zero, so the plasmon can be many eV wide, and another zero could have counted. Its energy hasn't been tested against measurement."], "structure": {"cell": {"a": 6.92, "b": 3.201, "c": 8.6, "beta": 93.97}, "sites": [["Hf", "2m", 0.2715, 0, 0.5596], ["Hf", "2m", 0.3229, 0, 0.1371], ["Ni", "2n", 0.4268, 0.5, 0.3632], ["Al", "1b", 0, 0.5, 0], ["Al", "2n", 0.0475, 0.5, 0.3197], ["Al", "2n", 0.3267, 0.5, 0.8487]], "relaxed_in": "r²SCAN", "starting_structure": "a guess, made by putting other elements into a structure that a learned potential had relaxed, and scaling its cell"}, "values": {"unscreened_plasma_energy_of_free_electrons_eV": 3.44, "least_unscreened_plasma_energy_over_polarisations_eV": 2.79, "polarisation_of_plasmon_and_onset": "in the direction in which the crystal conducts best", "lowest_plasmon_eV": 16.64, "interband_onset_eV": null, "reflectance_percent": {"450 nm": 55, "550 nm": 54, "633 nm": 55, "650 nm": 55}, "permittivity_at_633_nm": {"ε1": 1.5, "ε2": 23}, "interband_ε2": {"0.5 eV": 71, "0.75 eV": 53, "1 eV": 36, "1.25 eV": 28, "1.5 eV": 27, "2 eV": 22, "3 eV": 17, "5 eV": 8.9}, "colour_CIELAB": {"L*": 78, "a*": 1, "b*": 0, "C*": 1}, "sunlight_absorbed_by_an_opaque_piece_percent": 42, "daylight_through_a_10_nm_film_percent": 20, "width_of_hyperbolic_range_eV": 0.0, "absorption_of_a_small_sphere_in_water_um2_per_um3": {"400 to 700 nm": 13, "700 to 1350 nm": 4.8}, "mean_interband_ε2_from_800_to_2500_nm": 42}, "ground_state": {"method": "r²SCAN", "program": "dft", "energy_above_hull_meV_per_atom": 136, "magnetic_order": "none"}, "notes_on_the_results": {"notes": ["The free electrons' plasma energy is 3.44 eV (4.3 along b, 3.1 at 17° from a and 2.8 at 20° from c). The plasmon is given for light polarised in the direction in which the crystal conducts best. That polarisation's ε₁ first rises through zero at 1.26 eV, but with an ε₂ of 27 that is too damped to count as a plasmon. The lowest zero that is sharp, or has little loss, is the plasmon at 16.64 eV.", "For light polarised in the direction in which the crystal conducts best, the ε₂ of the transitions between bands is already over 1 at 0.3 eV, the lowest energy that is looked at, so no onset is given. A clear window, in which it stays under 1 just above the plasmon, is looked for only where the plasmon lies under 5 eV.", "At 633 nm, depending on the polarisation, the reflectance runs from 53 to 56%, a contrast of 2 points by the unrounded values.", "The absorption of a small sphere of it in water has no strong, clear peak between 0.5 and 5 eV, but rises to 60 μm² per μm³ by 5 eV. The sphere's plasmon needs ε₁ near −3.5 and a small ε₂.", "From 0.94 eV to 1.69 eV, ε₁ is negative for one polarisation and positive for another, and that is the widest of several such stretches. But to count as hyperbolic it has to be larger in size than ε₂ in both, and no such range is 0.05 eV wide. Within that stretch it comes nearest at 1.20 eV, where ε is −8.3 + 36i at 5° from c and 7.2 + 28i nearly perpendicular to the bc plane."]}, "run_times": {"this_property": ["r²SCAN single point with independent-particle optics (11 atoms, 320 k-points, 160-point k-mesh for the optics, 167 bands, k·p interpolation between the k-points): 47 s on 16 vCPUs (AMD EPYC)."]}}